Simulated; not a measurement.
{"formula": "Li2AuIn", "space_group": "F-43m", "property": "orbital make-up of the electronic states", "method": {"name": "r²SCAN, with Löwdin's projections of the states", "program": "our DFT code", "known_error": "In our tests on 61 crystals, our DFT code and VASP agreed within 0.05 eV on a centre and 1 point on a share nine times in ten, but another choice of orbitals often changes a share by 10 to 60% of itself, and typically moves a centre by 0.1 eV, or by 0.3 for an early metal's d and 0.7 for a metal's p."}, "notes": ["Our DFT code projects the states on free atoms' orbitals, made orthogonal by Löwdin's method, and our own script averages over energy, so counts and shares are approximate.", "A shell's centre is the mean energy of the middle 80% of its filled states, over all its element's atoms, and its marks are the means around their 10% and 90% points. Its count includes its share of the bonds, so a formally empty shell has one too.", "Energies are from the Fermi level, and states are counted down to −12 eV, or −17 for In 5s and In 5p. A shell may have gaps between its marks, so its centre is a mean and needn't be a level. Weight in a distant band can pull a mark far out, and the centre too.", "Densities of states are of both spins, and are converged to about 5%, except beside narrow peaks and in dips. Those at the Fermi level are averaged over about 0.1 eV, so beside a steep edge they take in its tail.", "The rest of the states lies in shells that aren't named, such as most elements' outer s, or in no orbital, as between the atoms. Most metals' empty p shells aren't projected on, so their neighbours' counts and shares take in part of that weight.", "These states are calculated without spin–orbit coupling, which would split Au 5d and In 5p."], "structure": {"cell": {"a": 6.478}, "sites": [["Li", "4a", 0, 0, 0], ["Li", "4c", 0.25, 0.25, 0.25], ["Au", "4b", 0.5, 0.5, 0.5], ["In", "4d", 0.75, 0.75, 0.75]], "relaxed_in": "r²SCAN", "starting_structure": "a measured one from the Crystallography Open Database"}, "values": {"filled_shells": {"Au 5d": {"electrons_per_atom": 9.7, "centre_eV": -4.78, "lower_mark_eV": -5.4, "upper_mark_eV": -4.1}, "In 5s": {"electrons_per_atom": 1.4, "centre_eV": -5.76, "lower_mark_eV": -7.8, "upper_mark_eV": -1.8}, "In 5p": {"electrons_per_atom": 2.8, "centre_eV": -2.4, "lower_mark_eV": -5.4, "upper_mark_eV": -0.3}}, "states_at_the_fermi_level_per_eV_per_atom": 0.29, "mean_states_per_eV_per_atom_in_ranges_from_the_fermi_level": {"−1.5 to 0 eV": 0.33, "−0.3 to 0 eV": 0.31, "0 to 0.3 eV": 0.28, "0 to 1.5 eV": 0.24}, "shares_at_the_fermi_level_percent": {"In 5p": 65, "Au 5d": 7, "In 5s": 5, "the rest": 22}, "states_at_the_fermi_level_per_eV_per_atom_of_its_element": {"Au 5d": 0.087, "In 5s": 0.06, "In 5p": 0.76}}, "ground_state": {"method": "r²SCAN", "program": "our DFT code", "energy_above_hull_meV_per_atom": 0, "magnetic_order": "none"}, "notes_on_the_results": {"notes": ["Within 1.5 eV of the Fermi level the density of states, per eV and atom and averaged over about 0.1 eV, is highest (0.37) at −1.10 eV. It stays above half of that from −1.93 to +1.43 eV, which reaches beyond those 1.5 eV. Within 1.5 eV of the Fermi level it is lowest (0.18) at the upper end of that range."]}, "run_times": {"this_property": ["Our DFT code, r²SCAN single point with density of states (4 atoms, 10×10×10 k-mesh, 18×18×18 k-mesh for the density of states): 10 s on 4 vCPUs (AMD EPYC)."]}}